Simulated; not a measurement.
{"property": "the formation energy and dipole of a step, from a vicinal face", "crystal": "hcp Ti", "terrace": "(0001)", "step": "the open step along [1-100]", "vicinal_face": "(11-24)", "PBEsol_sizes_ang": {"terraces' width": 2.9, "step's period": 5.02, "step's height": 2.3}, "series": ["The open step along [1-100] on Ti(0001), by the terraces' width", "The open step along [1-100] between (0001) terraces, on the (11-24) faces of hcp crystals, by the crystal"], "method": "Plane-wave PAW DFT in VASP 6.6.1, in r²SCAN+rVV10, PBEsol, RPBE and LDA, with the dataset Ti_pv (made for PBE), a cutoff of 400 eV and 0.3 eV of first-order Methfessel–Paxton smearing, from which the energies are extrapolated to none. In rVV10, b is 11.95. PBEsol relaxed the atoms, keeping their symmetry, until no force passed 0.010 eV/Å, with rough real-space projectors and 20 k-points in the whole zone. Each method's energy is a single point on that structure, stretched to the method's own bulk lattice, on 117 k-points in PBEsol and as dense a mesh in the others. Each slab's energy includes a small correction for the truncation of its Ewald sum. The runs have no spin. There is no spin–orbit, zero-point or thermal term. No reconstruction was tried, though some real faces and edges have one.", "definitions": "A vicinal face is a regular staircase of terraces and steps, each one layer high. The step's energy is the face's energy less that of its terraces, for each period or length of step, so it includes the steps' interaction at this spacing. The terraces' part is read from a straight line through the energies of relaxed flat slabs of 3 to 11 layers, whose single points have 1444 k-points, at as many Ti atoms for the area projected on the terrace. That fit, and the mean that gives the terrace's work function, weight the thicker slabs more. The crystal's two sorts of layer take turns, so the values are means over the two steps of a cell. The dipole is the fall in the work function from the flat terrace's, times the face's area for each period of step and the vacuum's permittivity, and is positive with its positive end outward. Each slab was cut from the bulk crystal with a centre of inversion, so that its two faces are alike, and no atom is held. Lengths are in Å, and atoms are listed from the outermost in. Neighbours are those within 3.41 Å as cut. An atom's move and the mean change in its distances to them are from the slab as cut. Its d centre is the mean energy of its filled d states, relative to the Fermi level.", "known_errors": "This method missed our check against 13 measured step energies, some of which are free energies at high temperature. r²SCAN+rVV10's median error was 17% (PBEsol 11%, LDA 14%, RPBE 41%), within our mark of 20%, but only 61% of clearly different pairs came in the right order, where we asked for 80%. Its eight values on Cu, Ag, Pt and Pb were all within 20%, and two on TiN(100) within 31%. On Nb(110) it was five times the measured value, whose surface probably held oxygen. Its dipoles were 28% under the measured one on Cu(111), and 76% under on Pt(111). In PBEsol tests, steps' energies on Cu(111), Cu(100), Ru(0001), Mo(110) and Ir(111) stayed within ±1.5% in slabs 16 to 24 Å thick. Al's were up to 17% higher at 18 Å than at 24 Å with a denser k-mesh and wider smearing, and their dipoles were up to 3.5 times as large, or of the other sign. From 24 to 36 Å, four of Al's then stayed within ±3%, though their dipoles still moved by 10 to 28%. One on Ir(110) varied by ±9% from 18 to 30 Å, one on Pb(100) by ±10% from 18 to 24 Å, and one on Pb(111) by ±13% from 18 to 36 Å. On wide terraces of Cu and Ag, a k-mesh 1.7 times as dense each way moved them by 1 to 3%. Relaxing in each method moved those on Cu, Ru, Mo and TiN(100) by at most 0.5%. None of 13 steps found a lower structure when shaken in a cell twice as long.", "step_energy_meV_per_period": {"r²SCAN+rVV10": 682, "PBEsol": 673, "RPBE": 580, "LDA": 705}, "step_energy_meV_per_ang": {"r²SCAN+rVV10": 134.3, "PBEsol": 133.9, "RPBE": 112.9, "LDA": 142.2}, "changes_in_PBEsol's_energy_per_period_in_numerical_checks": {"a slab about 13 Å thick in place of 18": "+15 meV (2%)", "a k-mesh about 1.25 times as coarse each way": "+0 meV (0%)", "the two flat slabs of the nearest thicknesses in place of the line through all": "-1 meV (0%)"}, "trial_with_spin": "In r²SCAN+rVV10, on the relaxation's k-mesh and begun with 1 μB on each transition-metal atom, the thinner slab kept up to 1.19 μB on an atom, and changed in energy by -142 meV for each period of step, with its terrace and all that lies beneath.", "vicinal_face's_surface_energy_J_per_m2": {"r²SCAN+rVV10": 2.463, "PBEsol": 2.277, "RPBE": 1.924, "LDA": 2.379}, "vicinal_face's_work_function_eV": {"r²SCAN+rVV10": 3.37, "PBEsol": 3.33, "RPBE": 3.12, "LDA": 3.51}, "step_dipole_debye_per_period": {"PBEsol": 0.587, "RPBE": 0.593, "LDA": 0.557}, "change_in_PBEsol's_dipole_on_the_thinner_slab": "-0.003 debye (0%)", "in_PBEsol": {"missing_neighbours_per_period_beyond_the_terraces'": 4.0, "estimate_from_the_terrace's_energy_and_square_roots_of_neighbour_counts_meV_per_period": 1479, "fall_in_the_step's_energy_by_relaxation_meV_per_period": 27, "slab": {"face": "(11-24)", "atoms": {"Ti": 32}, "thickness_in_the_terrace's_layers": 8.0, "cell_ang": [[5.022, 0.0, 0.0], [0.0, 7.396, 0.0], [0.0, 0.0, 25.5]], "upper_face's_atoms_that_lack_neighbours": ["Ti at 2.08 3.00 19.43; 6 neighbours; moved by -0.01 +0.02 -0.07; bonds -1.5%; d centre -0.82 eV", "Ti at 0.43 6.70 19.43; 6 neighbours; moved by +0.01 +0.02 -0.07; bonds -1.5%; d centre -0.82 eV", "Ti at 4.63 1.85 18.43; 9 neighbours; moved by +0.03 +0.01 -0.17; bonds -1.6%; d centre -1.03 eV", "Ti at 2.90 5.55 18.43; 9 neighbours; moved by -0.03 +0.01 -0.17; bonds -1.6%; d centre -1.03 eV", "Ti at 2.05 0.73 17.77; 11 neighbours; moved by -0.05 +0.03 +0.07; bonds -0.5%; d centre -1.17 eV", "Ti at 0.47 4.43 17.77; 11 neighbours; moved by +0.05 +0.03 +0.07; bonds -0.5%; d centre -1.17 eV"]}}, "terrace's_surface_energy_J_per_m2": {"r²SCAN+rVV10": 2.404, "PBEsol": 2.164, "RPBE": 1.844, "LDA": 2.24}, "terrace's_work_function_eV": {"PBEsol": 4.52, "RPBE": 4.27, "LDA": 4.66}, "bulk_lattices_ang": {"r²SCAN+rVV10": {"a": 2.929, "c": 4.629}, "PBEsol": {"a": 2.9, "c": 4.59}, "RPBE": {"a": 2.965, "c": 4.694}, "LDA": {"a": 2.864, "c": 4.539}}, "doubts": ["Some of these results are doubtful; see the notes after them."], "notes_on_the_results": {"doubts": ["In r²SCAN+rVV10, spin lowers the thinner slab by 142 meV for each period of step, so that method's values, which are without spin, aren't of its lowest state. The other methods weren't tried with spin."]}, "run_times": ["r²SCAN+rVV10 fit of a bulk lattice, in VASP (2 atoms): 1,013 s on 16 vCPUs (AMD EPYC).", "PBEsol fit of a bulk lattice, in VASP (2 atoms): 333 s on 16 vCPUs (AMD EPYC).", "RPBE fit of a bulk lattice, in VASP (2 atoms): 161 s on 16 vCPUs (AMD EPYC).", "LDA fit of a bulk lattice, in VASP (2 atoms): 251 s on 16 vCPUs (AMD EPYC).", "PBEsol relaxation of a slab, in VASP (32 atoms): 493 s on 32 vCPUs (AMD EPYC).", "r²SCAN+rVV10 single point of a slab, in VASP (32 atoms): 1,860 s on 32 vCPUs (AMD EPYC).", "PBEsol relaxation of a slab, in VASP, 10 runs (3 to 22 atoms): 34 to 624 s each on 16 vCPUs (AMD EPYC, Intel Xeon).", "r²SCAN+rVV10 single point of a slab, in VASP, 11 runs (3 to 22 atoms): 139 to 1,280 s each on 16 vCPUs (AMD EPYC, Intel Xeon).", "PBEsol single point of a slab, in VASP, 2 runs (32 atoms): 443 to 728 s each on 32 vCPUs (AMD EPYC, Intel Xeon).", "PBEsol single point of a slab, in VASP, 10 runs (3 to 22 atoms): 32 to 592 s each on 16 vCPUs (AMD EPYC, Intel Xeon).", "RPBE single point of a slab, in VASP (32 atoms): 936 s on 32 vCPUs (AMD EPYC).", "RPBE single point of a slab, in VASP, 9 runs (3 to 11 atoms): 46 to 344 s each on 16 vCPUs (AMD EPYC, Intel Xeon).", "LDA single point of a slab, in VASP (32 atoms): 664 s on 32 vCPUs (AMD EPYC).", "LDA single point of a slab, in VASP, 9 runs (3 to 11 atoms): 37 to 457 s each on 16 vCPUs (AMD EPYC)."]}